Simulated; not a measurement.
{"formula": "Rb5LiO2Te", "space_group": "P4/mmm", "property": "doping limits", "method": {"name": "r²SCAN+rVV10 supercells of the charged native defects, at one k-point, corrected for their size, and set against HSE06's band edges", "program": "VASP 6.6.1, with our DFT code for the band edges and the permittivity, and pydefect 0.10.1 for the correction", "known_error": "Where two crystals' limits differed by 0.75 eV or more, the one with the lower value had reached the higher measured carrier density in 26 of 26 p-type pairs, mostly against three oxides, and 36 of 47 n-type ones, and in wide gaps the limits can be too hopeful by 0.7 eV or more."}, "notes": ["The limits are from vacancies of Rb, Li, O and Te; interstitial Rb, Li, O and Te; the antisites O on Rb, O on Li, Te on Rb, Te on Li, Rb on O, Rb on Te, Li on O and Li on Te. Net charges are in brackets, with any spin. With its electrons paired, each is taken at its usual charges, or, if it has none, at growing charges of both signs, up to one that is too great for it, and beyond 4 only as far as its ions' full charges lead. Unpaired electrons are tried where one of those states has a level for them. A listed state needn't be the defect's stable one anywhere in the gap, and at a high charge may include carriers that the host traps beside it. The supercell has 54 atoms, and its images lie 12.3 Å apart. There, at one mean-value k-point, away from Γ, VASP relaxed 102 defect structures with PBEsol, and then, with r²SCAN+rVV10, each defect's best at each charge that it held. A relaxation stops, often at its first step in the second functional, once it is predicted to gain under 4 meV more in the first or 8 meV in the second, and that gain is counted. One that runs out of steps may have up to 50 meV left. The size correction (after Kumagai and Oba) uses a static permittivity of 7.4 to 7.7 by axis.", "A limit is the Fermi level at which the first of these native defects costs nothing, and says nothing of whether a dopant dissolves or is shallow.", "The remaining notes are on the crystal's structure and ground state.", "Without spin–orbit coupling, a narrow gap in r²SCAN+rVV10 of a compound of Sb, Te, Hg or Tl can be too wide as well as too narrow."], "structure": {"cell": {"a": 5.541, "c": 9.422}, "sites": [["Rb", "1a", 0, 0, 0], ["Rb", "4i", 0, 0.5, 0.2624], ["Li", "1b", 0, 0, 0.5], ["O", "2g", 0, 0, 0.3127], ["Te", "1c", 0.5, 0.5, 0]], "relaxed_in": "r²SCAN+rVV10", "starting_structure": "a calculated one from the Alexandria database"}, "values": {"host_band_gap_eV": 1.95, "p_type_limit_above_valence_band_eV": 0.36, "n_type_limit_below_conduction_band_eV": -0.51, "growth_for_these_limits": "the best for each doping", "are_only_lower_bounds": true}, "ground_state": {"method": "r²SCAN+rVV10", "program": "our DFT code", "energy_above_hull_meV_per_atom": 41, "magnetic_order": "none"}, "notes_on_the_results": {"notes": ["Aligned by the mean electrostatic potential, HSE06's valence-band top lies 0.60 eV below r²SCAN+rVV10's, and its conduction-band bottom 0.41 eV above r²SCAN+rVV10's, whose gap is 0.94 eV with the supercell's settings. These values leave out spin–orbit coupling, which hardly changes the ground state's gap. The chemical potentials are bounded by the crystal's competing phases, calculated in our DFT code with r²SCAN+rVV10 at 0 K, and by O₂ at 1000 K and 1 bar, with free energies from CODATA and the NIST-JANAF tables. Any lower form of its own formula is ignored. These energies put the crystal 41 meV per atom above its competing phases of other formulas, so it is taken as level with them, which narrows the chemical potentials' range or fixes them.", "p-type limit: 0.36 eV, counted from the valence-band top into the gap. With the Fermi level there, the Te vacancy (2+) costs nothing. This is with chemical potentials, counted from the elements at 0 K, of −0.55 eV for Rb, −1.89 eV for Li, −2.26 eV for O and −2.68 eV for Te, in equilibrium with solid Rb₂O from the Materials Project, solid Rb₆OTe₂ from Alexandria, solid RbLiO (structure by analogy) and solid Rb₄TeO₅ (structure by analogy). The limit depends on how stable solid Rb₆OTe₂ and solid Rb₄TeO₅ really are, for which only a predicted structure was used.", "In that growth, with the Fermi level at the valence-band top, the formation energies, in the order in which the donors would pin it, are −0.72 eV for the Te vacancy (2+), −0.68 eV for Rb on Te (2+, spin 1/2), −1.00 eV for Rb on Te (3+), −0.32 eV for interstitial Rb (+), −0.16 eV for the Te vacancy (+, spin 1/2), 0.22 eV for Rb on O (2+, spin 1/2), 0.13 eV for Te on Li (+), 0.35 eV for the O vacancy (2+), 0.85 eV for Li on O (2+, spin 1/2), 0.44 eV for the O vacancy (+, spin 1/2), 1.93 eV for Li on O (3+), 2.13 eV for Te on Rb (3+), 2.10 eV for Te on Rb (2+, spin 1/2), 1.25 eV for Rb on O (+), 1.32 eV for Rb on Te (+), 1.50 eV for O on Li (+), 1.98 eV for Li on O (+), 2.15 eV for Te on Rb (+), 2.38 eV for Li on Te (+) and 2.63 eV for interstitial Li (+). Where a defect costs more at a greater charge, by these energies it never takes that charge with the Fermi level in the gap. For Rb on O (3+) there is only a rough estimate from PBEsol, by which it would pin the Fermi level later. Around the Te vacancy (2+), its 12 nearest Rb (at first 3.71 to 3.92 Å away) move about 0.25 Å outwards.", "n-type limit: −0.51 eV, counted from the conduction-band bottom into the gap, and so inside the band. Only with the Fermi level there would interstitial O (2−) cost nothing. This is with chemical potentials, counted from the elements at 0 K, of −0.03 eV for Rb, −1.37 eV for Li, −3.32 eV for O and −3.73 eV for Te, in equilibrium with solid Rb₂O from the Materials Project, solid Rb₆OTe₂ from Alexandria, solid RbLiO (structure by analogy) and solid Rb₉O₂ from the Materials Project.", "In that growth, with the Fermi level at the conduction-band bottom, the formation energies, in the order in which the acceptors would pin it, are 1.02 eV for interstitial O (2−), 1.62 eV for interstitial Te (2−), 2.83 eV for O on Rb (3−), 1.00 eV for the Rb vacancy (−), 1.16 eV for the Te vacancy (−, spin 1/2), 1.58 eV for the Li vacancy (−), 6.43 eV for Te on Rb (3−), 2.21 eV for Te on Li (−), 2.39 eV for interstitial Te (−, spin 1/2), 5.73 eV for Te on Rb (2−, spin 1/2), 3.22 eV for Li on Te (−), 3.38 eV for O on Rb (−), 3.40 eV for Te on Rb (−) and 3.67 eV for O on Li (−). Where a defect costs more at a greater charge, by these energies it never takes that charge with the Fermi level in the gap. Interstitial O (2−) has 8 Rb at 3.01 to 3.08 Å.", "O on Rb (+), O on Li (3+), O on Li (2+), Te on Li (3+), Te on Li (2+), Li on Te (3+), Li on Te (2+) and interstitial O (−) are left out, since each doesn't hold that charge here, and takes electrons from the valence band or from distant atoms. The Te vacancy (2−), O on Li (3−), O on Li (2−), Te on Li (3−), Te on Li (2−), Rb on O (−), Rb on Te (−), Rb on Te (3−), Rb on Te (2−), Li on O (−), Li on Te (3−) and Li on Te (2−) are left out, since each doesn't hold that charge here, and gives electrons to the conduction band or to distant atoms. O on Rb (2−) is left out, since it gave no energy, so a limit may in truth lie deeper in the gap. Whether a defect holds a charge was tested only in PBEsol or r²SCAN, so a state that is left out might be held with the Fermi level between r²SCAN's band edge and HSE06's. Both limits lie beyond r²SCAN's own band edges, so such a state could pin the Fermi level sooner. A hole or an electron in a wide orbital that is made of a band's own states is taken to move with that band's edge from r²SCAN to HSE06. The formation energies above include that change, which is 0.81 eV for the Te vacancy (−, spin 1/2) and 0.81 eV for Li on Te (−)."]}, "run_times": {"this_property": ["Our DFT code, r²SCAN single point, 2 runs (9 atoms): 4 s (36 k-points) and 12 s (128 k-points) on 4 vCPUs.", "Our DFT code, r²SCAN single point with band energies, 3 runs (9 atoms): from 4 s (36 k-points, bands at 13 k-points) to 14 s (64 k-points, bands at 4 k-points) on 4 vCPUs, summing to 32 s.", "Our DFT code, HSE06 single point with band energies (9 atoms, 75 k-points, bands at 1 k-point): 70 s on 16 vCPUs (Intel Xeon).", "Our DFT code, r²SCAN DFPT Γ-point phonons, permittivity and Born charges with their ground state (9 atoms, 72 k-points, further k-points of its own for the field's response): 58 s on 16 vCPUs (AMD EPYC).", "pydefect, finite-size charge corrections, 137 runs: 1 to 4 s each on 4 vCPUs, summing to 4.9 min.", "Its runs, timed or not, include those on the perfect crystal, and any on an element, but not those behind its hull of competing phases."]}}